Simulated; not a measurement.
{"film": "amorphous In–Zn oxide (In:Zn = 5:1)", "defect": "one added H", "series": "Added H atoms in amorphous In–Zn oxide (In:Zn = 5:1), from site to site", "method": "Plane-wave PAW DFT in our DFT code, at the one k-point (¼, ¼, ¼) and at the film's own fixed lattice. r²SCAN found the structures, with the middle of a smooth cutoff at 330 eV in the searches and then at 540 eV. HSE06, DD-PBE0 and HISS are single points at those structures, at 510 eV. DD-PBE0 has 1/ε∞ = 0.244 of exact exchange, by the film's calculated ε∞, and HISS is a double range-separated hybrid. An even number of electrons was relaxed without spin, and then tested for a lower magnetic state in r²SCAN, but in the hybrids only at saddles with a narrow gap. \"HSE06, relaxed\" is no single point, but has each structure converged again in HSE06. At each charge DFT relaxed starting structures about the site, and for a full shell that stayed there a learned potential proposed more. The lowest form at the site was taken, which needn't be the lowest in the cell. Where hops were searched, it then settled, step by step, into any lower minimum that it reaches with its electrons kept, either over less than 0.2 eV or, if that minimum is no hop away, by a way no higher than its lowest hop. Values are for the settled form unless they say otherwise. H was searched throughout one sphere, of radius 3.5 Å about an O, so its forms lie at different places. At +1 it's a hydroxyl. At −1 it was searched as H⁻ on metal, and separately as a hydroxyl beside two electrons that metals trap within 4.2 Å of the H, and a level takes the lower of those in each method unless it says otherwise. That second search mostly began by drawing two metals together as the O between them made way. It had no learned potential, hops or settling, so how fast its form arises is unknown, and charge 0 wasn't started from it. A hop moves an O or H by over 1.5 Å to another site, or changes what an H is bonded to. It keeps any trapped electrons at every minimum and saddle on its way, and in r²SCAN has a barrier back of at least 0.15 eV. Its barrier is r²SCAN's highest saddle over the start, with no zero-point energy or correction for images. Where it has several, those within 0.1 eV of that one were tested too, and some lower ones, as where its prefactor is large. Its rate adds the waiting time over any of them that lengthens the wait by a quarter or more in some method. An untested one may still be the slowest. A rate is along that one way, and counts no time in any minimum but the start. A hop's end may fall further. A single hop may be undone, so these aren't the activation energies of diffusion. Climbing-image nudged elastic bands (NEBs) ran towards the likeliest neighbouring minima. A saddle was sought at each hump, and any that converged was relaxed down both sides, until saddles, or NEBs with no hump, joined the two ends, or a few rounds had run. The lowest hops found are given, with each sort of end in turn. Rates are from harmonic transition-state theory with quantum modes and no thermal expansion, times Skodje and Truhlar's tunnelling factor for a parabolic barrier. A prefactor is one saddle's rate divided by exp(−barrier/kT), so it includes the zero-point energy, which the barrier leaves out. Every method's rate has r²SCAN's prefactor, in which any other mode within 15 cm⁻¹ of zero counts as 15. The modes are the whole cell's, at the lower cutoff. Structures and charges are r²SCAN's. In, Ga and Zn count as bonded to O within 2.65, 2.35 and 2.5 Å, and to H within 2.45, 2.2 and 2.25. A bond to O is broken or made if it passes that by 0.15 Å on both sides. Coordinates are in Å from the O, the vacant site, the H or the middle of two H.", "film's_making": "The film is modelled by 7 cubic, periodic and stoichiometric cells of 174 atoms, with no surface and no hydrogen of their own. A learned potential cooled each from a melt, at 30 K/ps from 1,900 to 700 K, at no pressure. Most compositions were cooled more slowly, but those like this one then tend to crystallise. 1 more of this film's cells was dropped for beginning to crystallise. r²SCAN relaxed the cells to zero pressure, though a cube keeps a shear stress of about 1 GPa, and aged them: it put a vacancy (neutral, and +2) or a proton at each O, or a hydride beside each metal atom, relaxed, undid that and relaxed again, and kept any form that was over 0.04 eV lower with no O–O or metal–metal bond. A wider search can still find lower ones. A sputtered or ALD film isn't made so, and its structure may differ.", "known_errors": "At 34 sites r²SCAN's search was repeated with twice the effort and another seed. Of their 50 lowest barriers, 37 stayed within 0.05 eV. The rest moved by a median of 24%, and three several-fold, mostly as the defect began in another form. At the full cutoff and with opposite finite differences, 12 hops' r²SCAN prefactors moved by 0.08 of a decade (root mean square; 20%), but the harmonic approximation itself wasn't tested. Converged again in cells eight times as large, in r²SCAN at the lower cutoff, 61 barriers moved by 0.10 eV (root mean square; 12% of their mean), and most where the defect rearranges the film widely. Nine more had saddles whose filled level lay over r²SCAN's conduction edge or within 0.3 eV of it, and at least four of those ionised. Even with their electrons kept at the defect, the nine fell by 25% on average (17% in HSE06 at those structures), and two by over 75%. At the same structures, 31 r²SCAN barriers differed in VASP by 0.05 eV (root mean square; 6%). Against the RPA at the same structures, 36 barriers of defects with H were on average 12% lower in r²SCAN, and 7 to 8% in HSE06 and DD-PBE0, while HISS's scattered by 12%. For 24 of bare vacancies, the root mean square difference was 5% in HSE06 and DD-PBE0, 10% in r²SCAN and 14% in HISS. ", "lab_check": "We found no measurement of single hops in a film, or of H⁻'s, so only H⁺'s long-range diffusion was tested. For H⁺ in crystalline In₂O₃, HSE06's diffusivity at 450 °C was 6 times the measured one, within our bar of 30 times, but its activation energy was 44% (0.21 eV) too high, which misses our bar of 25%. In amorphous InGaZnO₄, HSE06's diffusivity (a geometric mean of eight cells) was off from four measured ones by a factor of 12 (from the logarithms' root mean square), within the bar of 30, being about 12 times too low at 100 °C and 19 times too high at 400. Its activation energy was 54% (0.44 eV) over the slope through those four, which misses the bar of 25%, and the other methods' were 46 to 68% over. The search was widened after the first comparison, in which HSE06 had a factor of 14 and 61%. The four are from one study, by way of a later paper's figure, of films rich in H whose ratio we took to be 1:1:1, and don't lie on one line: deuterium's slope up to 200 °C is 0.89 eV, and H's from 300 °C is 1.29. In crystalline ZnO, where we set no bar as measured slopes disagree, HSE06's diffusivity at 300 °C was about 85 times two measured ones, which traps may lower. Models of films' anneals and transistors' drift that were built on like calculations have missed their tests against measurements.", "cell": {"atoms": "In60 Zn12 O102", "side_Å": 13.3, "film's_density_g/cm³": 6.63}, "site": "cell 1, site 151, an O that was chosen at random, apart from its cell's others", "charges": [{"charge": "+1", "start": {"hydrogen_is": "a hydroxyl", "hydrogen": [{"nearest_O_Å": 0.978, "next_O_Å": 2.13, "between_those_O_Å": 3.1, "nearest_O's_metals": "Zn at 2.09 Å (5 O), In at 2.21 Å (6 O), In at 2.27 Å (6 O)", "Bader_charge_e": 0.6}]}, "search": "30 relaxations at neighbouring places, 31 NEBs and 39 saddles", "hops": [{"hop": "the proton moves to another O", "saddles_on_the_way": 3, "H_moves_Å": [0.78], "film's_change": {"furthest_move": "O by 0.82 Å", "move_over_0.5_Å": "1 O, 1 Zn and 1 In", "bonds_broken": "3 In–O and 1 Zn–O", "bonds_made": "2 In–O and 1 Zn–O"}, "saddle": {"its_unstable_mode_moves_most": "H", "hydrogen": [{"nearest_O_Å": 1.199, "next_O_Å": 1.27, "between_those_O_Å": 2.47, "nearest_O's_metals": "Zn at 2.04 Å (5 O), In at 2.15 Å (6 O), In at 2.23 Å (6 O)", "Bader_charge_e": 0.62}], "atoms_within_3.5_Å_of_the_moving_H_xyz": "H 0.00 0.00 0.00; O 0.81 0.58 0.67; O -0.83 -0.60 -0.76; Zn -2.51 -0.68 0.23; In 2.63 0.51 -0.46; In -0.93 0.22 -2.65; Zn 0.30 2.32 1.60; O 2.31 -1.66 -0.21; O 1.51 0.60 -2.39; In 1.01 -2.66 1.09; In 1.58 -0.02 2.68; O 0.24 -1.63 2.73; O -0.82 -3.13 0.29; O -3.02 1.07 -0.53; O -0.24 3.28 -0.08", "imaginary_wavenumber_cm⁻¹": 933}, "end": {"hydrogen_is": "a hydroxyl", "hydrogen": [{"nearest_O_Å": 1.001, "next_O_Å": 1.75, "between_those_O_Å": 2.75, "nearest_O's_metals": "Zn at 1.99 Å (4 O), In at 2.10 Å (6 O)", "Bader_charge_e": 0.63}]}, "end_over_the_start_eV": {"r²SCAN": 0.18, "HSE06": 0.12, "DD-PBE0": 0.12, "HISS": 0.09, "HSE06, relaxed": 0.12}, "barrier_eV": {"r²SCAN": 0.37, "HSE06": 0.37, "DD-PBE0": 0.37, "HISS": 0.43, "HSE06, relaxed": 0.37}, "barrier's_range_across_methods": {"eV": 0.07, "percent_of_their_mean": 18}, "repeats": [{"method": "Exact exchange with RPA correlation in our DFT code, on r²SCAN's orbitals, with a screening cutoff of 200 eV and at the same k-point and structures. The program warns of so coarse a mesh, but in one InGaZnO₄ cell a 2×2×2 one moved a level and two barriers by under 0.01 eV (about 1% of a barrier).", "barrier_eV": 0.47}], "zero-point_change_eV": -0.13, "rates": {"100 °C": {"prefactor_THz": 540.0, "log10_of_the_rate_per_second": {"r²SCAN": 9.7, "HSE06": 9.8, "DD-PBE0": 9.8, "HISS": 8.9, "HSE06, relaxed": 9.8}, "range_in_decades": 0.9, "H's_rate_over_D's": 4.2}, "250 °C": {"prefactor_THz": 160.0, "log10_of_the_rate_per_second": {"r²SCAN": 10.6, "HSE06": 10.7, "DD-PBE0": 10.7, "HISS": 10.0, "HSE06, relaxed": 10.7}, "range_in_decades": 0.7, "H's_rate_over_D's": 2.9}, "400 °C": {"prefactor_THz": 84.0, "log10_of_the_rate_per_second": {"r²SCAN": 11.1, "HSE06": 11.2, "DD-PBE0": 11.2, "HISS": 10.7, "HSE06, relaxed": 11.2}, "range_in_decades": 0.5, "H's_rate_over_D's": 2.3}}}], "notes": ["The search ended while the defect was still finding lower forms, so few of this one's hops were tried."]}, {"charge": "−1", "start": {"hydrogen_is": "H on metal", "hydrogen": [{"nearest_O_Å": 2.613, "its_metals": "In at 1.87 Å (5 O), In at 1.92 Å (4 O)", "Bader_charge_e": -0.47}]}, "search": "22 relaxations at neighbouring places, 18 NEBs and 21 saddles", "ionising": "It can give electrons to the conduction band, as it becomes a hydroxyl. In r²SCAN the lowest such way found has its top 0.89 eV over the start. That is only an upper bound, and has no rate, since the band lies well over its true edge at this k-point. That way is lower than any hop that was found at this charge, so in r²SCAN it would probably ionise first.", "hops": [{"hop": "H moves among the metals", "saddles_on_the_way": 1, "H_moves_Å": [2.12], "film's_change": {"furthest_move": "O by 1.65 Å", "move_over_0.5_Å": "4 O", "bonds_broken": "2 In–O and 1 Zn–O", "bonds_made": "2 In–O"}, "saddle": {"its_unstable_mode_moves_most": "H", "hydrogen": [{"nearest_O_Å": 2.456, "its_metals": "Zn at 1.80 Å (4 O), In at 2.14 Å (4 O), In at 2.38 Å (6 O)", "Bader_charge_e": -0.47}], "atoms_within_3.5_Å_of_the_moving_H_xyz": "H 0.00 0.00 0.00; Zn -1.49 -0.94 0.38; In 2.05 -0.24 0.58; In -1.14 1.44 -1.51; O -2.14 0.98 0.70; O 1.34 1.24 1.80; O 2.00 -0.83 -1.38; O -0.94 -0.58 -2.40; O -0.49 -2.62 0.05; O 0.93 2.31 -1.27; In -0.63 0.93 2.60; O -1.11 -1.22 2.41; In 0.42 -2.17 -2.01; Zn 0.94 2.79 0.72; O 2.17 -2.27 1.26; In 2.39 0.97 -2.28", "imaginary_wavenumber_cm⁻¹": 148}, "end": {"hydrogen_is": "H on metal", "hydrogen": [{"nearest_O_Å": 2.418, "its_metals": "In at 1.80 Å (5 O), Zn at 1.81 Å (4 O)", "Bader_charge_e": -0.4}]}, "end_over_the_start_eV": {"r²SCAN": 0.62, "HSE06": 0.49, "DD-PBE0": 0.5, "HISS": 0.36, "HSE06, relaxed": 0.49}, "barrier_eV": {"r²SCAN": 0.95, "HSE06": 0.94, "DD-PBE0": 0.94, "HISS": 1.0, "HSE06, relaxed": 0.93}, "barrier's_range_across_methods": {"eV": 0.08, "percent_of_their_mean": 8}, "repeats": [{"method": "Exact exchange with RPA correlation in our DFT code, on r²SCAN's orbitals, with a screening cutoff of 200 eV and at the same k-point and structures. The program warns of so coarse a mesh, but in one InGaZnO₄ cell a 2×2×2 one moved a level and two barriers by under 0.01 eV (about 1% of a barrier).", "barrier_eV": 0.99}], "zero-point_change_eV": 0.0, "rates": {"100 °C": {"prefactor_THz": 1.3, "log10_of_the_rate_per_second": {"r²SCAN": -0.7, "HSE06": -0.6, "DD-PBE0": -0.6, "HISS": -1.4, "HSE06, relaxed": -0.4}, "range_in_decades": 1.0, "H's_rate_over_D's": 1.2}, "250 °C": {"prefactor_THz": 1.2, "log10_of_the_rate_per_second": {"r²SCAN": 2.9, "HSE06": 3.0, "DD-PBE0": 3.0, "HISS": 2.4, "HSE06, relaxed": 3.2}, "range_in_decades": 0.7, "H's_rate_over_D's": 1.2}, "400 °C": {"prefactor_THz": 1.2, "log10_of_the_rate_per_second": {"r²SCAN": 5.0, "HSE06": 5.0, "DD-PBE0": 5.0, "HISS": 4.6, "HSE06, relaxed": 5.1}, "range_in_decades": 0.6, "H's_rate_over_D's": 1.1}}}, {"hop": "H moves among the metals", "saddles_on_the_way": 1, "H_moves_Å": [2.9], "film's_change": {"furthest_move": "O by 1.73 Å", "move_over_0.5_Å": "4 O and 1 In", "bonds_broken": "4 In–O", "bonds_made": "4 In–O"}, "saddle": {"its_unstable_mode_moves_most": "H", "hydrogen": [{"nearest_O_Å": 2.374, "its_metals": "In at 1.97 Å (4 O), In at 2.23 Å (5 O)", "Bader_charge_e": -0.48}], "atoms_within_3.5_Å_of_the_moving_H_xyz": "H 0.00 0.00 0.00; In 0.44 0.32 -1.90; In 1.85 -1.23 0.15; O 0.56 -1.78 -1.46; O -0.75 1.88 -1.38; In -0.41 -0.33 2.45; O -0.61 -2.09 1.31; O 1.64 -0.42 1.98; In -1.48 -2.14 -0.61; O -1.44 1.41 1.83; O 2.42 0.56 -1.23; In -2.42 1.59 -0.17; O -2.92 -0.54 -0.34", "imaginary_wavenumber_cm⁻¹": 51}, "end": {"hydrogen_is": "H on metal", "hydrogen": [{"nearest_O_Å": 2.397, "its_metals": "In at 1.93 Å (5 O), In at 2.09 Å (4 O), In at 2.36 Å (4 O)", "Bader_charge_e": -0.45}]}, "end_over_the_start_eV": {"r²SCAN": 0.87, "HSE06": 0.73, "DD-PBE0": 0.73, "HISS": 0.6, "HSE06, relaxed": 0.73}, "barrier_eV": {"r²SCAN": 1.14, "HSE06": 1.0, "DD-PBE0": 1.01, "HISS": 0.91, "HSE06, relaxed": 1.01}, "barrier's_range_across_methods": {"eV": 0.23, "percent_of_their_mean": 23}, "zero-point_change_eV": 0.04, "rates": {"100 °C": {"prefactor_THz": 0.77, "log10_of_the_rate_per_second": {"r²SCAN": -3.5, "HSE06": -1.6, "DD-PBE0": -1.7, "HISS": -0.4, "HSE06, relaxed": -1.7}, "range_in_decades": 3.1, "H's_rate_over_D's": 1.1}, "250 °C": {"prefactor_THz": 0.91, "log10_of_the_rate_per_second": {"r²SCAN": 1.0, "HSE06": 2.3, "DD-PBE0": 2.3, "HISS": 3.2, "HSE06, relaxed": 2.3}, "range_in_decades": 2.2, "H's_rate_over_D's": 1.1}, "400 °C": {"prefactor_THz": 0.96, "log10_of_the_rate_per_second": {"r²SCAN": 3.4, "HSE06": 4.5, "DD-PBE0": 4.5, "HISS": 5.2, "HSE06, relaxed": 4.5}, "range_in_decades": 1.7, "H's_rate_over_D's": 1.1}}}]}], "note_on_the_runs": "A run of rough relaxations has up to four, with the time of all and the steps of the longest.", "run_times": ["rough r²SCAN relaxations of a search, in our DFT code, 11 runs (175 atoms): 138 to 610 s each on 8 vCPUs (AMD EPYC).", "rough r²SCAN bands, with their saddles and descents, in our DFT code, 49 runs (175 atoms): 117 to 2,810 s each on 8 vCPUs (AMD EPYC, Intel Xeon).", "rough r²SCAN relaxations of a search, in our DFT code, 3 runs (175 atoms): 371 to 847 s each on 4 vCPUs (AMD EPYC, Intel Xeon).", "r²SCAN saddle search and single point, in our DFT code, 4 runs (175 atoms): 220 to 377 s each on 8 vCPUs (AMD EPYC).", "single points in HSE06, DD-PBE0, HISS, with the search for lower states, in our DFT code, 2 runs (175 atoms): 50 to 54 s each on one H100.", "HSE06 saddle search and single point, in our DFT code (175 atoms): 38 s on one H100.", "r²SCAN relaxation and single point, in our DFT code, 3 runs (175 atoms): 273 to 336 s each on 8 vCPUs (AMD EPYC).", "HSE06 relaxation and single point, in our DFT code (175 atoms): 30 s on one H100.", "the whole cell's rough r²SCAN force constants, by finite differences, in our DFT code, 4 runs (175 atoms): 212 to 258 s each on one H100.", "single point with r²SCAN, then the RPA, in our DFT code, 2 runs (175 atoms): 339 to 348 s each on one H100.", "single points in HSE06, DD-PBE0, HISS, with the search for lower states, in our DFT code, 4 runs (175 atoms): 38 to 39 s each on one H200.", "HSE06 saddle search and single point, in our DFT code, 2 runs (175 atoms): 42 to 99 s each on one H200.", "HSE06 relaxation and single point, in our DFT code, 2 runs (175 atoms): 21 to 22 s each on one H200.", "the whole cell's rough r²SCAN force constants, by finite differences, in our DFT code, 3 runs (175 atoms): 175 to 206 s each on one H200.", "single point with r²SCAN, then the RPA, in our DFT code, 2 runs (175 atoms): 102 to 106 s each on one H200.", "single points in r²SCAN, HSE06, DD-PBE0, HISS, with the search for lower states, in our DFT code, 4 runs (175 atoms): 42 to 52 s each on one H100."]}